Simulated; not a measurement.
{"formula": "Mn3Cr2Ti(PO4)6", "space_group": "P1", "property": "orbital make-up of the electronic states", "method": {"name": "r²SCAN+U (U = 1.7 eV on Mn, 1 eV on Cr and 1.4 eV on Ti), with Löwdin's projections of the states", "program": "our DFT code", "known_error": "In our tests on eleven compounds of Cr to Ni, VASP's U, which acts on other orbitals than our DFT code's, gave the d states 1 to 9 points more of the valence edge, in one made the lowest empty state another band's, and moved the d states' centre up by up to 0.4 eV and the anion's p down by up to 0.6 in the five where those were compared, while another choice of orbitals often changes a share by 10 to 60% of itself."}, "notes": ["Our DFT code projects the states on free atoms' orbitals, made orthogonal by Löwdin's method, and our own script averages over energy, so counts and shares are approximate.", "A shell's centre is the mean energy of the middle 80% of its filled states, over all its element's atoms, and its marks are the means around their 10% and 90% points. Its count includes its share of the bonds, so a formally empty shell has one too.", "What a shell has below the lowest energy that is counted, as in the 2s bands of N, O and F, is left out, so its count can be short.", "Energies are from the valence-band top, and states are counted down to −12 eV. A shell may have gaps between its marks, so its centre is a mean and needn't be a level. Weight in a distant band can pull a mark far out, and the centre too.", "The U lowers the filled states of the shell that it acts on and raises the empty ones, so these figures depend on its size.", "The shares of the highest filled and the lowest empty state are means over any states that are degenerate with them. Those within 0.3 eV can differ, since a flatter band nearby can outweigh that state.", "The rest of the states lies in shells that aren't named, such as most elements' outer s, or in no orbital, as between the atoms. Most metals' empty p shells aren't projected on, so their neighbours' counts and shares take in part of that weight.", "The remaining notes are on the crystal's structure and ground state.", "In our tests on oxides, the gap in r²SCAN with a U missed measured ones by 0.5 eV on average, and was about as often too wide as too narrow.", "r²SCAN+U can choose the wrong magnetic order, or give one to a crystal that really has none.", "With a U, an order of the d orbitals can distort a crystal far more than it really does."], "caution": "The crystal's structure or ground state is in some doubt; see the notes after the results.", "values": {"filled_shells": {"Mn 3d": {"electrons_per_atom": 5.0, "centre_eV": -3.64, "lower_mark_eV": -7.0, "upper_mark_eV": -0.7}, "Cr 3d": {"electrons_per_atom": 4.0, "centre_eV": -4.05, "lower_mark_eV": -7.4, "upper_mark_eV": -2.1}, "Ti 3d": {"electrons_per_atom": 1.9, "centre_eV": -5.73, "lower_mark_eV": -9.1, "upper_mark_eV": -2.7}, "P 3p": {"electrons_per_atom": 1.0, "centre_eV": -6.82, "lower_mark_eV": -8.4, "upper_mark_eV": -3.7}, "O 2p": {"electrons_per_atom": 5.0, "centre_eV": -4.65, "lower_mark_eV": -8.4, "upper_mark_eV": -2.0}}, "shares_within_0.3_eV_of_the_valence_band_top_percent": {"Mn 3d": 61, "O 2p": 31, "P 3p": 2, "Ti 3d": 1, "Cr 3d": 1, "the rest": 5}, "shares_within_0.3_eV_of_the_conduction_band_bottom_percent": {"Mn 3d": 58, "O 2p": 29, "Cr 3d": 2, "P 3p": 2, "the rest": 9}, "shares_of_the_highest_filled_state_percent": {"Mn 3d": 61, "O 2p": 32, "P 3p": 1, "Ti 3d": 1, "Cr 3d": 1, "the rest": 5}, "shares_of_the_lowest_empty_state_percent": {"Mn 3d": 60, "O 2p": 23, "Cr 3d": 4, "P 3p": 2, "the rest": 11}, "other_spins_edge_below_the_valence_band_top_eV": 1.58, "other_spins_edge_above_the_conduction_band_bottom_eV": 0.71, "top_and_bottom_have_opposite_spins": false}, "structure": {"cell": {"a": 8.261, "b": 8.263, "c": 8.389, "alpha": 62.34, "beta": 62.18, "gamma": 62.42}, "sites": [["Mn", "1a", 0, 0, 0], ["Mn", "1a", 0.2067, 0.2034, 0.2058], ["Mn", "1a", 0.7016, 0.7142, 0.7076], ["Cr", "1a", 0.3495, 0.3555, 0.352], ["Cr", "1a", 0.852, 0.8526, 0.8514], ["Ti", "1a", 0.501, 0.4996, 0.498], ["P", "1a", 0.0972, 0.7978, 0.4039], ["P", "1a", 0.3035, 0.5988, 0.9029], ["P", "1a", 0.4017, 0.0998, 0.7896], ["P", "1a", 0.5982, 0.9086, 0.2976], ["P", "1a", 0.8027, 0.4043, 0.102], ["P", "1a", 0.8998, 0.3112, 0.6035], ["O", "1a", 0.0316, 0.8171, 0.2566], ["O", "1a", 0.1038, 0.2983, 0.4565], ["O", "1a", 0.1038, 0.7472, 0.901], ["O", "1a", 0.1685, 0.9585, 0.3577], ["O", "1a", 0.2565, 0.0301, 0.8055], ["O", "1a", 0.2582, 0.5931, 0.4289], ["O", "1a", 0.282, 0.4448, 0.1052], ["O", "1a", 0.3553, 0.1704, 0.9458], ["O", "1a", 0.3719, 0.5161, 0.7429], ["O", "1a", 0.4309, 0.2586, 0.5861], ["O", "1a", 0.4356, 0.1107, 0.2799], ["O", "1a", 0.4584, 0.6696, 0.8713], ["O", "1a", 0.5146, 0.7466, 0.3653], ["O", "1a", 0.5962, 0.4275, 0.2593], ["O", "1a", 0.6083, 0.9429, 0.7798], ["O", "1a", 0.6676, 0.8825, 0.446], ["O", "1a", 0.7429, 0.9094, 0.0981], ["O", "1a", 0.7471, 0.3739, 0.5114], ["O", "1a", 0.7937, 0.6093, 0.9581], ["O", "1a", 0.8248, 0.2603, 0.0282], ["O", "1a", 0.8467, 0.4693, 0.6798], ["O", "1a", 0.8971, 0.1109, 0.7469], ["O", "1a", 0.9453, 0.7843, 0.6082], ["O", "1a", 0.9621, 0.3452, 0.1804]], "relaxed_in": "r²SCAN+U (U = 1.7 eV on Mn, 1 eV on Cr and 1.4 eV on Ti)", "starting_structure": "a calculated one from the Materials Project"}, "ground_state": {"method": "r²SCAN+U", "program": "our DFT code", "energy_above_hull_meV_per_atom": 89, "magnetic_order": "ferrimagnetic", "kind_of_order_is_decided_in_this_method": false}, "notes_on_the_results": {"notes": ["The remaining notes are on the crystal's structure and ground state.", "The crystal's relaxation began in space group R3 with 36 atoms in the primitive cell, and didn't keep that symmetry.", "The magnetic order is undecided, since the lowest states are too close to rank with confidence.", "The gap depends on the order: in r²SCAN+U and on the same k-points, another state, with opposed spins and no net moment, has a gap that is 0.08 eV wider.", "The electrons with a U may settle in several states, and this is the lowest that a search found in this cell."]}, "run_times": {"this_property": ["Our DFT code, r²SCAN+U single point with density of states (36 atoms, 100 k-points, 8×8×8 k-mesh for the density of states, spin-polarised): 13 min on 16 vCPUs (AMD EPYC)."]}}